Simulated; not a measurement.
{"formula": "C23H34O3", "space_group": "P1", "property": "orbital make-up of the electronic states", "method": {"name": "r²SCAN+rVV10, with Löwdin's projections of the states", "program": "our DFT code", "known_error": "In our tests on 61 crystals, our DFT code and VASP agreed within 0.05 eV on a centre and 1 point on a share nine times in ten, but another choice of orbitals often changes a share by 10 to 60% of itself, and typically moves a centre by 0.1 eV, or by 0.3 for an early metal's d and 0.7 for a metal's p."}, "notes": ["Our DFT code projects the states on free atoms' orbitals, made orthogonal by Löwdin's method, and our own script averages over energy, so counts and shares are approximate.", "A shell's centre is the mean energy of the middle 80% of its filled states, over all its element's atoms, and its marks are the means around their 10% and 90% points. Its count includes its share of the bonds, so a formally empty shell has one too.", "Energies are from the valence-band top, and states are counted down to −12 eV. A shell may have gaps between its marks, so its centre is a mean and needn't be a level. Weight in a distant band can pull a mark far out, and the centre too.", "The shares of the highest filled and the lowest empty state are means over any states that are degenerate with them. Those within 0.3 eV can differ, since a flatter band nearby can outweigh that state.", "The rest of the states lies in shells that aren't named, such as most elements' outer s, or in no orbital, as between the atoms.", "The remaining notes are on the crystal's structure and ground state.", "In a crystal of molecules, the gap in r²SCAN+rVV10 was typically 35 to 45% narrower than by G₀W₀ in our tests."], "caution": "Some of these results are doubtful; see the notes after them.", "values": {"filled_shells": {"C 2p": {"electrons_per_atom": 2.9, "centre_eV": -4.33, "lower_mark_eV": -8.6, "upper_mark_eV": -1.3}, "H 1s": {"electrons_per_atom": 0.7, "centre_eV": -4.82, "lower_mark_eV": -10.0, "upper_mark_eV": -1.8}, "O 2p": {"electrons_per_atom": 4.6, "centre_eV": -3.56, "lower_mark_eV": -7.9, "upper_mark_eV": -0.6}}, "shares_within_0.3_eV_of_the_valence_band_top_percent": {"C 2p": 86, "H 1s": 11, "O 2p": 1, "the rest": 2}, "shares_within_0.3_eV_of_the_conduction_band_bottom_percent": {"C 2p": 70, "O 2p": 19, "H 1s": 6, "the rest": 5}, "shares_of_the_highest_filled_state_percent": {"C 2p": 87, "H 1s": 11, "O 2p": 1, "the rest": 2}, "shares_of_the_lowest_empty_state_percent": {"C 2p": 71, "O 2p": 18, "H 1s": 6, "the rest": 5}}, "structure": {"cell": {"a": 6.121, "b": 7.938, "c": 10.717, "alpha": 73.05, "beta": 81.6, "gamma": 70.25}, "sites": [["C", "1a", 0, 0, 0], ["C", "1a", 0.0031, 0.3289, 0.6705], ["C", "1a", 0.1944, 0.349, 0.597], ["C", "1a", 0.2496, 0.085, 0.4879], ["C", "1a", 0.2835, 0.5135, 0.5616], ["C", "1a", 0.3253, 0.434, 0.9353], ["C", "1a", 0.3567, 0.2026, 0.5342], ["C", "1a", 0.4291, 0.9706, 0.4041], ["C", "1a", 0.4512, 0.3235, 0.4133], ["C", "1a", 0.4946, 0.4684, 0.4653], ["C", "1a", 0.4972, 0.5323, 0.8656], ["C", "1a", 0.5428, 0.0804, 0.6336], ["C", "1a", 0.5434, 0.0862, 0.2892], ["C", "1a", 0.5927, 0.8962, 0.1301], ["C", "1a", 0.6408, 0.2132, 0.3337], ["C", "1a", 0.7251, 0.967, 0.2059], ["C", "1a", 0.7254, 0.3429, 0.2163], ["C", "1a", 0.7393, 0.8099, 0.0235], ["C", "1a", 0.8436, 0.4689, 0.7313], ["C", "1a", 0.8515, 0.9436, 0.9275], ["C", "1a", 0.8576, 0.2485, 0.1142], ["C", "1a", 0.8604, 0.0823, 0.1078], ["C", "1a", 0.9018, 0.8019, 0.2923], ["H", "1a", 0.0456, 0.7318, 0.2336], ["H", "1a", 0.0782, 0.0987, 0.9316], ["H", "1a", 0.1437, 0.8748, 0.0388], ["H", "1a", 0.1012, 0.1782, 0.4297], ["H", "1a", 0.1459, 0.6379, 0.5169], ["H", "1a", 0.1833, -0.0072, 0.5704], ["H", "1a", 0.1938, 0.5227, 0.9886], ["H", "1a", 0.2376, 0.4048, 0.8662], ["H", "1a", 0.3236, 0.5412, 0.6482], ["H", "1a", 0.303, 0.398, 0.3496], ["H", "1a", 0.3435, 0.8964, 0.3662], ["H", "1a", 0.4128, 0.3042, 1.0037], ["H", "1a", 0.4145, 0.6651, 0.7981], ["H", "1a", 0.4042, 0.18, 0.2237], ["H", "1a", 0.463, -0.0011, 0.7164], ["H", "1a", 0.4454, 1.0128, 0.0856], ["H", "1a", 0.5042, 0.5909, 0.3883], ["H", "1a", 0.5624, 0.8644, 0.4671], ["H", "1a", 0.5176, 0.7958, 0.1991], ["H", "1a", 0.5911, 0.5567, 0.9341], ["H", "1a", 0.5747, 0.4593, 0.1733], ["H", "1a", 0.6133, 0.1641, 0.6711], ["H", "1a", 0.687, 0.9841, 0.5921], ["H", "1a", 0.658, 0.4115, 0.5148], ["H", "1a", 0.6287, 0.7735, 0.971], ["H", "1a", 0.7128, 0.0686, 0.8824], ["H", "1a", 0.7885, 0.1278, 0.3946], ["H", "1a", 0.8226, 0.6987, 0.3528], ["H", "1a", 0.8323, 0.4075, 0.2485], ["H", "1a", 0.875, 0.6815, 0.0656], ["H", "1a", 0.9223, 0.7968, 0.7982], ["H", "1a", 0.9561, 0.3228, 0.0389], ["H", "1a", 0.9611, 0.2014, 0.6877], ["H", "1a", 0.9761, 0.8504, 0.3565], ["O", "1a", -0.0026, 0.866, 0.8289], ["O", "1a", 0.664, 0.4116, 0.7942], ["O", "1a", 0.8619, 0.6187, 0.7287]], "relaxed_in": "r²SCAN+rVV10", "starting_structure": "a measured one from the Crystallography Open Database"}, "ground_state": {"method": "r²SCAN+rVV10", "program": "our DFT code", "energy_above_hull_meV_per_atom": 109, "magnetic_order": "none"}, "notes_on_the_results": {"notes": ["What a shell has below the lowest energy that is counted, as in the 2s bands of N, O and F, is left out, so its count can be short. That limit may run through a band here, so the marks and centres of H 1s may depend on it.", "The remaining notes are on the crystal's structure and ground state.", "Its volume ends 7% smaller than in the measured structure from which it began. The calculation leaves out thermal and zero-point expansion."]}, "run_times": {"this_property": ["Our DFT code, r²SCAN+rVV10 single point with density of states (60 atoms, 60 k-points, 480-point k-mesh for the density of states): 3.9 min on 16 vCPUs (AMD EPYC)."]}}